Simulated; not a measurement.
{"formula": "CuFeCl5", "space_group": "P-1", "property": "effective masses", "method": {"name": "r²SCAN+U+rVV10 without spin–orbit coupling or phonons, as the bare bands' conductivity masses, averaged over each edge's carriers at 300 K", "program": "The DFT code and BoltzTraP2 26.3.1"}, "notes": ["A carrier's mass is the harmonic mean over directions.", "The distance to the next band is the least at one k-point, among the states within 0.1 eV of the edge.", "The moments are held in their order, which a real crystal may have lost at 300 K. Another order, even of nearly the same energy, can halve or double a heavy mass.", "These masses can depend strongly on the U, and with the same U two codes differed by a quarter in one of our tests. Real carriers in such a crystal may hop as small polarons, which are left out.", "The remaining notes are on the crystal's structure and ground state.", "r²SCAN binds monovalent Cu in halides too weakly against divalent Cu and the metal, by 0.3 to 0.5 eV for each Cu atom in our tests against measurement. So it makes the real CuCl, CuBr and CuI unstable, and halides with less Cu too stable.", "r²SCAN+U+rVV10 can choose the wrong magnetic order, or give one to a crystal that really has none."], "caution": "Some of these results are doubtful; see the notes after them.", "values": {"electron_mass_mₑ": 1.7, "electron_masses_by_direction_mₑ": {"at 28° from [111]": 0.85, "at 4° from c": 1.9, "at 5° from [1−10]": 38}, "electron_density_of_states_mass_mₑ": 3.2, "effective_density_of_conduction_states_at_300_K_per_cm3": 1.4e+20, "distance_to_the_next_conduction_band_of_its_spin_eV": 0.16, "hole_mass_mₑ": 5.3, "hole_masses_by_direction_mₑ": {"at 27° from [111]": 3.2, "at 5° from [1−1−1]": 6.6, "at 4° from [1−11]": 10}, "hole_density_of_states_mass_mₑ": 4.8, "effective_density_of_valence_states_at_300_K_per_cm3": 2.6e+20, "distance_to_the_next_valence_band_of_its_spin_eV": 0.02}, "structure": {"cell": {"a": 6.633, "b": 6.774, "c": 8.657, "alpha": 108.95, "beta": 108.65, "gamma": 97.03}, "sites": [["Cu", "1a", 0, 0, 0], ["Cu", "1b", 0, 0, 0.5], ["Fe", "2i", 0.3992, 0.6035, 0.2469], ["Cl", "2i", 0.0097, 0.1228, 0.2849], ["Cl", "2i", 0.2294, 0.7207, 0.0469], ["Cl", "2i", 0.2382, 0.3174, 0.7004], ["Cl", "2i", 0.3303, 0.7316, 0.4835], ["Cl", "2i", 0.3353, 0.2451, 0.1038]], "relaxed_in": "r²SCAN+U+rVV10 (U = 2.5 eV on Fe)", "starting_structure": "a calculated one from the Alexandria database"}, "ground_state": {"method": "r²SCAN+U+rVV10", "program": "dft", "energy_above_hull_meV_per_atom": 95, "magnetic_order": "antiferromagnetic"}, "notes_on_the_results": {"notes": ["The gap of these bands, 0.84 eV, is well under HSE06's, 2.50, but HSE06 can overstate the gaps of such compounds, so either may be the nearer.", "The magnetic cell is twice as large as the crystal's primitive cell. That folds the bands, so the next band can be the same one, brought from another wavevector.", "The remaining notes are on the crystal's structure and ground state.", "The crystal's relaxation began in space group C2/c with 14 atoms in the primitive cell, and didn't keep that symmetry.", "The crystal has moments on Cu, which has no U, and in our tests on such compounds the gap in r²SCAN+U+rVV10 was typically a third of HSE06's."], "on_the_method": {"known_error": "We have no test on magnets or on bands as narrow as its holes', whose masses depend strongly on the functional and the U, and whose real carriers often hop as small polarons."}}, "run_times": {"this_property": ["r²SCAN+U+rVV10 single point with band energies, 8 runs (28 atoms, 72 k-points, spin-polarised): from 2.4 min (bands at 50 k-points) to 4.6 min (bands at 160 k-points) on 16 vCPUs (Intel Xeon), summing to 29 min.", "BoltzTraP2, band interpolation and Boltzmann transport (28 atoms, 18 bands, 573 irreducible k-points): 9 s on 4 vCPUs (AMD EPYC).", "Together these used 7.8 vCPU-hours."]}}